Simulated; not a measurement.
{"formula": "Hf", "space_group": "P6_3/mmc", "property": "a calculation that gave no result", "of": {"calculation": "a search for hops corrected by DFT", "settings": {"ion": "Hf", "by": "interstitial", "directions": 1}}, "method": {"name": "a search for hops corrected by DFT, for the crystal as relaxed in r²SCAN", "program": "UPET 0.3.1, and the DFT code"}, "caution": "The crystal's structure or ground state is in some doubt; see the notes after the results.", "structure": {"cell": {"a": 3.198, "c": 5.047}, "sites": [["Hf", "2c", "1/3", "2/3", 0.25]], "relaxed_in": "r²SCAN", "starting_structure": "a measured one from the Crystallography Open Database"}, "ground_state": {"method": "r²SCAN", "program": "dft", "energy_above_hull_meV_per_atom": 0, "magnetic_order": "none"}, "notes_on_the_results": {"notes": ["No barrier is given for interstitial Hf, since DFT didn't settle the saddle in 10 steps from the learned potential's structure. The search ran in the learned potential PET-MAD, in a supercell of 48 atoms that repeats every 10.1 Å, with the crystal's lattice held. The interstitial is neutral, since the crystal is a metal. As the potential relaxes it, without DFT, the interstitial can rest in several forms. Form A is at (0.00, 0.00, 0.19), with 3 Hf at 2.51 Å. Form B, which is 0.16 eV higher, is a pair of Hf atoms 2.52 Å apart that share one Hf site. In r²SCAN, with the potential's correction for the cell's size, form A is the lowest, and form B is 0.26 eV higher. Energies are counted from the interstitial's lowest form, and the potential's values, with the same correction for the cell's size, are in brackets. Those, and the lengths of the hops, come from structures that the potential relaxed and DFT didn't. The interstitial's hop calculated in r²SCAN is one from form A to form B, in which 2 atoms move together, by 1.25 and 1.25 Å, with its saddle at 0.39 eV (0.24). DFT's steps broke off before they had settled the saddle at 0.39 eV, so that energy is only the last step's, and is no result. The potential's own energies, on structures that it relaxed and DFT didn't, give 0.24 eV. Taken as they stand, DFT's give a path in the ab plane at 0.39 eV, which includes −0.03 eV for the cell's size, from structures that the potential relaxed and DFT didn't. That figure comes from a run that broke down, so it is no result. As the potential relaxes it, form A has equivalent places 0.6 Å apart, which the search counts as one. No saddle was sought for the step between them, so if the path needs that step, the barrier may be higher. In the supercell the potential has 0.27 eV for the saddle that limits its own easiest path, and on the same structures, with no atom moved, a second potential, PET-OMat, has 0.33 eV.", "The remaining notes are on the crystal's structure and ground state.", "Learned potentials relaxed some other structures of this formula and put them higher, and DFT didn't calculate them, so one may still be lower."]}, "run_times": {"this_calculation": ["The learned potential PET-MAD, relaxations and nudged elastic bands for an interstitial's hops (49 atoms, at least 4 paths, minima and saddles relaxed again with 289 atoms): 3.4 min on 16 vCPUs (AMD EPYC).", "The learned potential PET-MAD, finite-difference Hessian to precondition DFT's steps, 3 runs (49 atoms): 28 to 31 s each on 4 vCPUs (AMD EPYC), summing to 87 s.", "r²SCAN single point, 18 runs (49 atoms, 4×4×4 k-mesh): 2.1 to 5.8 min each on 16 vCPUs, summing to 74 min.", "Together these used 21 vCPU-hours."]}}